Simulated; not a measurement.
{"formula": "NiRu2Ir9", "space_group": "P4/mmm", "property": "relaxed structure and formation energy", "method": {"name": "r²SCAN", "program": "dft", "known_error": "On magnetic metals in our tests, it missed measured formation enthalpies by 0.08 eV per atom and volumes by 2% on average. Its competing phases and elements may have used any of our builds. Put on one zero, their energies agreed within 0.13 meV per atom in nine of ten, but about one magnetic run in fifty ended in another state."}, "notes": ["A learned potential took the relaxation's first steps, and DFT finished it. No distortion of lower symmetry was looked for, except any that an order of spins or orbitals brings, so the crystal may be unstable against one.", "The hull is built from a list of measured and predicted phases of these elements, in the same method. Most of those were relaxed by a learned potential and then loosely by DFT, which in a few left the potential's cell as it was.", "In our tests the cohesive energies of 22 transition metals missed by 0.4 eV per atom on average, and a compound carries its elements' errors in proportion.", "The states at the Fermi level are averaged over about 0.1 eV.", "A label such as Ir1 counts that element's sites, in the structure's order.", "The formation energy is relative to ferromagnetic fcc Ni, hcp Ru and fcc Ir.", "Our list of phases has no other structure of this formula, so none was compared."], "caution": "Some of these results are doubtful; see the notes after them.", "values": {"formation_energy_eV_per_atom": -0.022, "energy_above_hull_meV_per_atom": 14, "cohesive_energy_eV_per_atom": 6.8, "band_gap_eV": 0.0, "states_at_fermi_level_per_eV_per_atom": 0.85, "unenhanced_sommerfeld_coefficient_mJ_per_K2_per_mol_of_atoms": 2.0, "density_g_per_cm3": 19.92, "volume_Å3_per_atom": 13.83, "magnetic_order": "ferromagnetic", "kind_of_order_is_decided_in_this_method": false, "net_moment_μB_per_formula_unit": 0.62, "dimensions_of_bonding": 3, "is_polar": false, "nearest_neighbours_Å": {"Ru–Ir": 2.65, "Ir–Ir": 2.69, "Ni–Ir": 2.69}, "neighbours": {"Ni": "12 Ir at 2.69 Å [cuboctahedron]", "Ru": "12 Ir (4 at 2.65, 4 at 2.69 and 4 at 2.74 Å) [cuboctahedron]", "Ir1": "8 Ir at 2.69 Å and 4 Ni at 2.69 Å [cuboctahedron]", "Ir2": "8 Ir at 2.69 Å and 4 Ru at 2.74 Å [cuboctahedron]", "Ir3": "8 Ir (4 at 2.69 and 4 at 2.71 Å) and 4 Ru at 2.69 Å [cuboctahedron]", "Ir4": "2 Ru at 2.65 Å, 2 Ni at 2.69 Å and 8 Ir (6 at 2.69 and 2 at 2.71 Å) [cuboctahedron]"}, "shortest_distances_of_other_pairs_Å": {"Ni–Ru": 3.75, "Ni–Ni": 3.81, "Ru–Ru": 3.81}, "lowest_mixture_of_other_formulas": [{"formula": "RuIr5", "space_group": "Cmmm", "share_of_atoms": 0.75, "formation_energy_eV_per_atom": -0.038, "structure_is_from": "Alexandria"}, {"formula": "NiIr", "space_group": "I4_1/amd", "share_of_atoms": 0.167, "formation_energy_eV_per_atom": -0.021, "structure_is_from": "Alexandria"}, {"formula": "RuIr", "space_group": "Pmma", "share_of_atoms": 0.083, "formation_energy_eV_per_atom": -0.052, "structure_is_from": "our own calculations"}], "energy_above_that_mixture_meV_per_atom": 14}, "structure": {"cell": {"a": 3.809, "c": 11.442}, "sites": [["Ni", "1a", 0, 0, 0], ["Ru", "2g", 0, 0, 0.3275], ["Ir", "1c", 0.5, 0.5, 0], ["Ir", "2e", 0, 0.5, 0.5], ["Ir", "2h", 0.5, 0.5, 0.3341], ["Ir", "4i", 0, 0.5, 0.166]], "relaxed_in": "r²SCAN", "before_relaxation": {"source": "a calculated one from the Alexandria database", "space_group": "P4/mmm", "cell": {"a": 3.84, "c": 11.548}, "sites": [["Ni", "1a", 0, 0, 0], ["Ru", "2g", 0, 0, 0.3279], ["Ir", "1c", 0.5, 0.5, 0], ["Ir", "2e", 0, 0.5, 0.5], ["Ir", "2h", 0.5, 0.5, 0.3343], ["Ir", "4i", 0, 0.5, 0.1663]]}}, "notes_on_the_results": {"notes": ["The magnetic order is undecided, since the lowest states are too close to rank with confidence. DFT often gives a metal weak moments that the real one lacks, so this one's may not be real.", "Its bands and formation energy have no values with spin–orbit coupling, since the further runs for that didn't find the crystal's magnetic state again. Those runs have no gap, with the coupling or without it."]}, "run_times": {"relaxation_and_ground_state": ["The learned potential PET-OMat, first guess at the structure, which DFT may not use (12 atoms): 7 s on 4 vCPUs (AMD EPYC).", "r²SCAN single point, 6 runs (12 atoms): from 13 s (256 k-points, light settings) to 34 s (288 k-points, spin-polarised, light settings) on 4 vCPUs (AMD EPYC), summing to 2.4 min.", "r²SCAN single point, 8 runs (spin-polarised): from 16 s (12 atoms, 486 k-points) to 48 s (48 atoms, 72 k-points, light settings) on 16 vCPUs (AMD EPYC), summing to 4.2 min.", "r²SCAN relaxation, 5 runs: from 8 s (12 atoms, 256 k-points, 4 steps) to 37 s (24 atoms, 120 k-points, spin-polarised, 4 steps) on 16 vCPUs (AMD EPYC), summing to 96 s.", "r²SCAN single point with band energies (12 atoms, 486 k-points, bands at 126 k-points, spin-polarised): 24 s on 16 vCPUs (AMD EPYC).", "r²SCAN single point with density of states, 2 runs (12 atoms, 128 k-points, 1,024-point k-mesh for the density of states, spin-polarised): 16 to 21 s each on 16 vCPUs (AMD EPYC).", "r²SCAN+SOC single point with density of states (12 atoms, 128 k-points, 1,024-point k-mesh for the density of states): 49 s on 16 vCPUs (AMD EPYC).", "Together these used 2.2 vCPU-hours."]}}